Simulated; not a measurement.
{"formula": "Ba2P2TeO9", "space_group": "P-1", "property": "point defect", "of": {"defect": "Te vacancy"}, "method": {"name": "r²SCAN supercell at one k-point, searched from several starting structures in PBEsol, corrected for its size, and set against HSE06's band edges", "program": "VASP 6.6.1, with our DFT code for the band edges and the permittivity, and pydefect 0.10.1 for the correction"}, "notes": ["Charges from +2 to −4 were calculated, in a supercell of 84 atoms whose images lie 10.3 Å apart. There, at one mean-value k-point, away from Γ, VASP relaxed 59 defect structures with PBEsol, and then, with r²SCAN, the best at each charge that the defect held. A relaxation stops, often at its first step in the second functional, once it is predicted to gain under 4 meV more in the first or 8 meV in the second, and that gain is counted. One that runs out of steps may have up to 50 meV left. The size correction (after Kumagai and Oba) uses a static permittivity of 8.0 to 15.3 by axis.", "The band edges are HSE06's, by our DFT code, 5.2 eV apart. Aligned by the mean electrostatic potential, HSE06's valence-band top lies 0.75 eV below r²SCAN's, and its conduction-band bottom 0.31 eV above r²SCAN's, whose gap is 4.10 eV with the supercell's settings. These values leave out spin–orbit coupling, which narrows the ground state's gap by 0.03 eV. Unless it is said below, a deep level stays put while those edges move, so its depth changes by that edge's shift.", "Only the nearest neighbours are listed, so longer bonds may be left out.", "The remaining notes are on the crystal's structure and ground state.", "The gap in r²SCAN is typically 20 to 30% too narrow, by our tests."], "caution": "Some of these results are doubtful; see the notes after them.", "values": {"stable_charges": null, "transition_levels": null, "formation_energy_with_fermi_level_at_valence_band_top_eV": null, "formation_energy_with_fermi_level_in_mid_gap_eV": null}, "structure": {"cell": {"a": 6.955, "b": 7.407, "c": 8.934, "alpha": 76.84, "beta": 80.1, "gamma": 75.66}, "sites": [["Ba", "2i", 0.1027, 0.3834, 0.2434], ["Ba", "2i", 0.3673, 0.8052, 0.4173], ["P", "2i", 0.1381, 0.1213, 0.6463], ["P", "2i", 0.3775, 0.5193, 0.8172], ["Te", "2i", 0.3525, 0.8883, 0.9555], ["O", "2i", 0.0366, 0.7083, 0.3494], ["O", "2i", 0.0687, 0.9352, 0.6745], ["O", "2i", 0.199, 0.5261, 0.94], ["O", "2i", 0.2767, 0.1104, 0.7763], ["O", "2i", 0.2799, 0.149, 0.4942], ["O", "2i", 0.3302, 0.5211, 0.6568], ["O", "2i", 0.3792, 0.0726, 0.0998], ["O", "2i", 0.4476, 0.6544, 0.1439], ["O", "2i", 0.4688, 0.6999, 0.8051]], "relaxed_in": "r²SCAN", "starting_structure": "a calculated one from the Materials Project"}, "ground_state": {"method": "r²SCAN", "program": "our DFT code", "energy_above_hull_meV_per_atom": 0, "magnetic_order": "none"}, "notes_on_the_results": {"notes": ["The defect's levels aren't settled, since at a charge of 0 a run didn't finish or didn't settle.", "The study goes on without counting those runs of the defect, so none of the numbers below is settled. As the Fermi level rises through the gap, the defect's charge goes from +1 to 0, then −1, then −2, then −3, then −4. (+1/0) lies 1.38 eV above the valence-band top and 3.78 eV below the conduction-band bottom. (0/−1) lies 1.40 eV above the valence-band top and 3.76 eV below the conduction-band bottom. (−1/−2) lies 1.79 eV above the valence-band top and 3.37 eV below the conduction-band bottom. (−2/−3) isn't settled: it comes out 1.80 eV above the valence-band top and 3.36 eV below the conduction-band bottom, but would move towards the trapped hole's level by as much as that one is too deep. The crossing (−2/−4) doesn't depend on that, and lies 2.35 eV above the valence-band top. (−3/−4) lies 2.90 eV above the valence-band top and 2.26 eV below the conduction-band bottom: its hole traps itself on a single O (one with 2 Ba and 1 P neighbours). That comes from the closed shell's own orbital, counted from the band edge, which avoids the self-interaction that spreads such a carrier. This level moves with that edge, so HSE06's shift is no part of its depth.", "At a charge of −4, its 5 nearest O (at first 1.92 to 2.18 Å away) move by 0.3 to 0.6 Å outwards. At a charge of −2, one O atom nearby moves 1.0 Å away from the site, and then has 1 Te at 1.81 Å. At a charge of −1, with one unpaired electron and 66% of the atoms' spin on two O, one O atom nearby moves 1.1 Å away from the site, and then has 1 Te at 1.81 Å. At a charge of 0, one O atom nearby moves 2.3 Å, into the empty site, and then has 2 O at 1.43 to 1.49 Å. At a charge of +1, with one unpaired electron and 93% of the atoms' spin on two O, one O atom nearby moves 1.6 Å towards the site, and then has 2 O at 1.26 to 1.53 Å, while one other O atom moves 0.9 Å. At a charge of −3 the defect has the trapped hole. 72% of its orbital is on one O, with 24% in all on two more O nearby. The first O's bond to P, of 1.51 Å, lengthens by 0.06 Å, and its 2 bonds to Ba, of 3.00 to 3.06 Å, lengthen by between 0.26 and 0.52 Å. The O moves 0.37 Å relative to those neighbours.", "Formation energy, not settled: 3.16 eV with the Fermi level in mid-gap (4.53 eV at the valence-band top and −6.84 eV at the conduction-band bottom), under the conditions of growth that favour the defect most, with a chemical potential, counted from the element at 0 K, of −1.10 eV for Te, in equilibrium with O₂ gas at 1000 K and 1 bar and solid Ba₂P₂O₇ from the Materials Project. Under the conditions that favour it least, it costs 1.10 eV more. Where the energy is below zero, the defect would form until it had moved the Fermi level.", "At a charge of −3 the defect can capture an electron from the conduction-band bottom, which frees 2.26 eV. Its luminescence isn't settled, since its levels aren't, so these numbers are only for information. The atoms then move, by 5.2 amu^½ Å in mass-weighted distance, and give 1.35 eV to phonons, so the emission peaks at 0.91 eV. Of that relaxation, 0.40 eV is the correction for the cell's size, mostly for the ions' polarisation beyond it. The motion and its forces are only those within the cell. By the forces that set off that motion, the phonons' mean energy is 75 meV, and so the Huang–Rhys factor is 18. That makes the band 0.75 eV wide at half its height in the cold, and 0.79 eV at 300 K. The two states' parabolas cross 0.15 eV up, which is the classical barrier to capture without light. Any error in HSE06's gap passes into these energies.", "At a charge of +2, 0, −1 and −2 at least one starting structure didn't settle, or rearranged the whole cell, and is left out. At a charge of −2 or above, the vacancy's holes can bond the anions around it in many ways. So further starting structures brought those anions together, or moved one towards the empty site. The most promising new structures, if any, were also relaxed in r²SCAN, and count where it finds them clearly lower. A still lower one isn't ruled out.", "These further numbers aren't settled. A state at a charge of +2 isn't counted, since this method can't put a further, loosely held hole on the same footing as the trapped first one. If it is counted, then by r²SCAN's own states, at +2, +1, 0, −1, −2, −3 and −4, without the trapped one, (+2/+1) lies 0.08 eV above the valence-band top."], "on_the_method": {"known_error": "This sort of defect wasn't checked systematically, but donors' levels deeper than 0.1 eV were 0.4 eV from measured ones on average, and anion vacancies' 0.6 eV; formation energies were 0.5 eV off for Schottky and Frenkel pairs, nearly all in halides, and a like calculation of neutral oxygen vacancies was 0.8 eV off."}}, "run_times": {"this_property": ["Our DFT code, r²SCAN single point (28 atoms, 24 k-points): 24 s on 4 vCPUs (AMD EPYC).", "Our DFT code, HSE06 single point with band energies (28 atoms, 18 k-points, bands at 3 k-points): 4.6 min on 16 vCPUs (AMD EPYC).", "Our DFT code, r²SCAN single point with band energies (28 atoms, 48 k-points, bands at 4 k-points): 13 s on 16 vCPUs (AMD EPYC).", "Our DFT code, r²SCAN DFPT Γ-point phonons, permittivity and Born charges with their ground state (28 atoms, 24 k-points, further k-points of its own for the field's response): 83 s on 16 vCPUs (AMD EPYC).", "pydefect, finite-size charge corrections, 50 runs: 2 to 6 s each on 4 vCPUs, summing to 2.1 min.", "Its runs, timed or not, include those on the perfect crystal, and any on an element, but not those behind its hull of competing phases."]}}